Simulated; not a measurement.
{"material": "amorphous SiO₂/largely crystalline HfO₂ with an oxide layer of 75% Gd and 25% Ra", "family": "dipole layers between amorphous silica and largely crystalline hafnia", "design": {"dopant": "Gd", "codopant": "Ra", "share": 25}, "added_cations_1e14_per_cm2": {"Gd": 5.44, "Ra": 1.81}, "method": "Learned potentials made this structure. NEP89 quenched the two films, and PET-MAD relaxed them, and then, with every mass set to 25 u, melted the middle of the stack at 5000 K, held it at 3200 K for 4.5 ps, cooled it to 1400 K in 9 ps and then to 100 K, and relaxed it. r²SCAN in VASP at 420 eV (PAW, Γ point, dipole correction) then relaxed it for up to 12 steps, towards 0.12 eV/Å. Atoms tagged 0 stayed where the potentials put them, and those tagged 2 moved as one body. A threshold shift is the vacuum step of a blank, which is the same stack with a layer of HfO₂, less this stack's. The learned potential is poor for open 4f shells, so it melted Y in place of Gd, and only the DFT relaxation tells the two apart. There Gd is trivalent, with its 4f electrons held in the core, so their levels are left out of the gap. Our DFT code has no PAW file of Eu, Gd or Yb with 4f in the core, so VASP calculated these cells. The undoped ones are our DFT code's.", "check_against_measurements": "This method missed its check: for six elements, differences between mean shifts were 0.32 V off, where 0.25 was allowed and predicting no change gives 0.44. That supports a large change's direction, and not its size. The other quantities are unchecked. Measured with Gd alone, in other stacks: about −0.35 V from a cap of unknown dose, though +0.11 V without the gate's silicon overlayer (Caraveo-Frescas et al., Applied Physics Letters, 2012). No measured shift was compared for Ra.", "limits": "There is no silicon channel, gate metal or fixed charge, and the layer was put at the interface by hand. The potentials have no explicit long-range electrostatics. PET-MAD's energies favour large dipoles more than r²SCAN's do, so it probably exaggerates differences between layers. The slab's free faces can set its gap. The melt's height is fixed by an assumed volume for each oxide, which the added thickness mostly repeats.", "note": "This is one small glass. Its step scatters from glass to glass by 0.6 to 1.2 V, depending on the layer, so only the mean of many is a prediction. A state's shares are of its weight inside VASP's PAW spheres, and another division would give other shares.", "zero_of_the_shifts": "The blank only adds HfO₂ to HfO₂, which should shift nothing, yet its vacuum step lies 0.26 ± 0.05 V from that of the stack with no layer, for an unknown cause. So the zero of these shifts is unsure by about that much, and those from the blank were mostly more negative than the measured ones.", "threshold_shift_of_all_cells_V": {"mean": -0.665, "standard_error": 0.073, "cells": 128, "mean_from_the_stack_with_no_layer": -0.4}, "r2SCAN": {"vacuum_step_hafnia_less_silica_eV": -0.758, "slab_gap_eV": 3.642, "highest_filled_state_shares": {"Si": 0.0, "O": 0.94, "Hf": 0.01, "Gd": 0.03, "Ra": 0.01}, "lowest_empty_state_shares": {"Si": 0.04, "O": 0.23, "Hf": 0.11, "Gd": 0.55, "Ra": 0.06}, "threshold_shift_V": -1.037, "largest_force_left_eV_per_angstrom": 0.091, "dopants": {"Gd": {"effective_coordination_number": 4.81, "oxygen_bond_angstrom": 2.259, "share_of_its_oxygens_on_Si": 0.31, "share_of_its_oxygens_on_Hf": 0.73}, "Ra": {"effective_coordination_number": 5.64, "oxygen_bond_angstrom": 2.74, "share_of_its_oxygens_on_Si": 0.0, "share_of_its_oxygens_on_Hf": 0.83}}, "Si_O_Si_bridges": 44, "oxygens_on_one_Si": 8, "O_O_bonds": 0}, "structure_from_the_learned_potentials": {"cell_angstrom": [10.5, 10.5, 29.0], "elements": "Si O O Si O O Si O O O O O O O O O O O Si Si O Si O O O O Si Si O O Si O O Si Si O Si O Si Si O O O O Si Si O O O O O O O Si Si O O O Si Si Si O O Si O O O Si O O O Si O O O O Hf O O O O Hf O O O O Hf O O O O O O Hf O Hf O O Hf O O O O Hf Hf Hf Hf Hf O Hf Hf Hf Hf O Hf Hf Hf O Hf O O O O Hf O Hf O O O O O O O O O O Hf O O Hf O Hf O O Gd O Gd Gd O Gd O O Ra O O Ra Gd O O O O Gd O", "tags": "0010011010001101100100001001101110110010011110000110110111001001011101011112112111121122221212222122122211212111212211221112211122121222112221121111111111111111111", "positions_angstrom": [[9.808, 4.388, 5.857], [6.827, 3.411, 7.651], [9.837, 7.021, 12.11], [0.954, 9.727, 6.304], [6.502, 7.398, 5.308], [4.872, 6.867, 9.768], [2.909, 4.39, 8.748], [2.878, 5.903, 8.213], [8.527, 7.476, 9.657], [0.759, 0.532, 5.318], [5.803, 4.938, 5.86], [9.678, 7.114, 7.312], [7.168, 8.67, 13.631], [4.277, 1.088, 11.478], [9.866, 4.404, 7.472], [2.955, 8.36, 8.91], [9.518, 1.214, 11.798], [4.779, 7.23, 7.145], [6.358, 0.833, 6.292], [8.503, 0.271, 10.976], [8.28, 4.0, 5.462], [10.03, 7.358, 5.749], [0.396, 3.266, 5.364], [7.738, 0.859, 7.191], [6.255, 4.729, 9.934], [0.888, 8.255, 5.623], [6.811, 3.658, 6.054], [9.574, 7.93, 10.812], [2.44, 9.797, 11.046], [4.859, 0.7, 7.008], [0.125, 4.113, 8.872], [6.678, 6.86, 11.7], [6.058, 2.949, 12.218], [3.263, 0.778, 7.443], [5.843, 3.529, 8.925], [2.822, 4.522, 10.346], [3.914, 7.117, 8.488], [10.159, 9.804, 7.326], [5.807, 1.748, 11.241], [6.037, 6.415, 6.503], [4.265, 3.652, 8.47], [1.663, 5.133, 12.408], [5.959, 2.11, 9.675], [1.571, 3.647, 8.315], [5.629, 5.916, 10.857], [0.844, 1.93, 6.169], [7.196, 6.24, 7.662], [6.655, 10.052, 5.311], [10.175, 5.834, 5.182], [1.593, 1.794, 11.207], [0.423, 5.46, 9.838], [2.39, 1.992, 6.732], [0.424, 8.436, 10.029], [2.835, 0.854, 10.678], [7.415, 8.677, 5.705], [8.921, 9.283, 11.522], [10.086, 3.058, 9.987], [3.106, 0.953, 9.073], [9.21, 0.554, 7.838], [8.287, 7.394, 8.08], [0.058, 2.448, 11.466], [6.299, 2.237, 5.448], [8.869, 8.301, 5.061], [2.023, 8.47, 10.227], [10.222, 1.77, 7.369], [6.68, 6.057, 14.25], [6.941, 0.524, 11.433], [6.325, 7.314, 13.25], [7.6, 8.695, 7.348], [8.876, 0.369, 9.41], [2.43, 9.941, 6.972], [1.685, 5.532, 10.873], [3.692, 5.052, 14.506], [9.302, 4.498, 16.029], [6.181, 5.303, 20.181], [6.224, 8.96, 23.928], [7.846, 5.989, 16.092], [2.704, 7.894, 20.101], [2.726, 8.963, 23.93], [9.753, 5.43, 20.249], [1.115, 0.142, 18.214], [0.913, 1.479, 19.731], [9.678, 2.528, 19.733], [4.471, 6.557, 21.925], [4.746, 7.83, 13.402], [6.284, 7.895, 19.669], [4.469, 2.56, 23.502], [9.722, 6.521, 23.886], [0.972, 9.282, 22.116], [2.722, 3.708, 23.939], [1.228, 2.892, 18.165], [6.22, 1.267, 23.872], [6.041, 1.717, 14.612], [2.723, 10.397, 22.396], [0.965, 1.312, 21.916], [6.224, 10.398, 22.399], [4.468, 1.307, 21.916], [7.926, 5.428, 18.204], [9.724, 10.402, 22.402], [9.724, 8.965, 23.934], [4.322, 5.38, 18.269], [4.474, 9.28, 22.11], [7.973, 1.311, 21.92], [4.474, 7.814, 23.506], [6.154, 4.204, 18.282], [8.083, 1.192, 19.742], [0.97, 2.56, 23.506], [3.209, 6.366, 13.166], [6.217, 3.708, 23.929], [0.903, 6.819, 19.756], [7.955, 6.716, 19.79], [2.772, 3.99, 18.886], [7.975, 7.814, 23.507], [2.75, 5.383, 20.34], [6.221, 5.148, 22.405], [2.721, 5.149, 22.412], [6.122, 9.126, 17.795], [7.488, 7.732, 17.135], [0.973, 7.816, 23.511], [9.721, 1.269, 23.877], [1.234, 8.08, 17.999], [5.538, 9.503, 15.98], [7.433, 2.671, 18.435], [9.723, 5.151, 22.413], [7.976, 6.56, 21.924], [2.709, 9.36, 18.686], [9.748, 0.068, 20.214], [6.211, 0.513, 20.304], [7.973, 4.034, 22.119], [7.977, 9.282, 22.114], [4.407, 0.012, 18.325], [2.723, 6.521, 23.882], [4.597, 2.898, 18.594], [2.718, 1.266, 23.867], [0.972, 4.035, 22.124], [6.226, 6.518, 23.877], [4.389, 1.314, 19.825], [2.705, 0.092, 20.295], [4.468, 4.031, 22.114], [7.971, 2.562, 23.506], [9.72, 3.711, 23.938], [4.485, 6.781, 19.782], [4.264, 8.025, 18.077], [0.969, 6.562, 21.928], [5.555, 10.207, 14.085], [7.806, 10.394, 18.14], [10.405, 5.438, 13.698], [9.833, 9.343, 17.762], [10.301, 3.438, 12.691], [9.863, 4.165, 18.308], [1.229, 5.449, 18.301], [2.321, 7.074, 11.069], [2.755, 6.63, 16.415], [9.574, 7.817, 19.422], [9.25, 6.884, 14.94], [8.32, 1.832, 15.728], [9.377, 8.7, 13.933], [9.575, 9.949, 15.622], [1.578, 7.037, 14.139], [4.684, 5.385, 12.052], [2.676, 2.565, 20.243], [5.538, 3.957, 14.063], [6.357, 4.458, 16.287]]}, "structure_after_r2SCAN": {"cell_angstrom": [10.5, 10.5, 29.0], "elements": "Si O O Si O O Si O O O O O O O O O O O Si Si O Si O O O O Si Si O O Si O O Si Si O Si O Si Si O O O O Si Si O O O O O O O Si Si O O O Si Si Si O O Si O O O Si O O O Si O O O O Hf O O O O Hf O O O O Hf O O O O O O Hf O Hf O O Hf O O O O Hf Hf Hf Hf Hf O Hf Hf Hf Hf O Hf Hf Hf O Hf O O O O Hf O Hf O O O O O O O O O O Hf O O Hf O Hf O O Gd O Gd Gd O Gd O O Ra O O Ra Gd O O O O Gd O", "tags": "0010011010001101100100001001101110110010011110000110110111001001011101011112112111121122221212222122122211212111212211221112211122121222112221121111111111111111111", "positions_angstrom": [[9.808, 4.388, 5.857], [6.827, 3.411, 7.651], [9.842, 6.972, 12.089], [0.954, 9.727, 6.304], [6.502, 7.398, 5.308], [4.861, 6.85, 9.77], [2.905, 4.388, 8.745], [2.878, 5.903, 8.213], [8.522, 7.446, 9.652], [0.759, 0.532, 5.318], [5.803, 4.938, 5.86], [9.678, 7.114, 7.312], [7.073, 8.666, 13.621], [4.287, 1.064, 11.465], [9.866, 4.404, 7.472], [2.949, 8.354, 8.913], [9.554, 1.15, 11.751], [4.779, 7.23, 7.145], [6.358, 0.833, 6.292], [8.503, 0.232, 10.958], [8.28, 4.0, 5.462], [10.03, 7.358, 5.749], [0.396, 3.266, 5.364], [7.738, 0.859, 7.191], [6.248, 4.719, 9.935], [0.888, 8.255, 5.623], [6.811, 3.658, 6.054], [9.565, 7.893, 10.814], [2.446, 9.778, 11.044], [4.859, 0.7, 7.008], [0.123, 4.089, 8.864], [6.627, 6.83, 11.725], [6.094, 2.932, 12.184], [3.263, 0.778, 7.443], [5.841, 3.518, 8.929], [2.79, 4.512, 10.339], [3.914, 7.117, 8.488], [10.159, 9.804, 7.326], [5.822, 1.723, 11.229], [6.037, 6.415, 6.503], [4.265, 3.652, 8.47], [1.63, 5.091, 12.399], [5.951, 2.09, 9.658], [1.572, 3.647, 8.291], [5.596, 5.886, 10.868], [0.844, 1.93, 6.169], [7.196, 6.24, 7.662], [6.655, 10.052, 5.311], [10.175, 5.834, 5.182], [1.607, 1.77, 11.199], [0.396, 5.435, 9.826], [2.39, 1.992, 6.732], [0.41, 8.435, 10.029], [2.845, 0.835, 10.675], [7.415, 8.677, 5.705], [8.884, 9.238, 11.501], [10.102, 3.004, 9.953], [3.109, 0.937, 9.068], [9.21, 0.554, 7.838], [8.287, 7.394, 8.08], [0.062, 2.409, 11.446], [6.299, 2.237, 5.448], [8.869, 8.301, 5.061], [2.01, 8.45, 10.23], [10.222, 1.77, 7.369], [6.611, 6.037, 14.274], [6.95, 0.498, 11.4], [6.258, 7.286, 13.272], [7.6, 8.695, 7.348], [8.865, 0.332, 9.392], [2.43, 9.941, 6.972], [1.643, 5.513, 10.874], [3.6, 4.937, 14.5], [9.289, 4.483, 15.934], [6.207, 5.244, 20.164], [6.239, 8.911, 23.883], [7.8, 5.935, 16.063], [2.727, 7.829, 20.097], [2.74, 8.914, 23.885], [9.77, 5.36, 20.21], [1.187, 0.096, 18.203], [0.953, 1.431, 19.693], [9.701, 2.43, 19.627], [4.485, 6.508, 21.88], [4.661, 7.74, 13.43], [6.324, 7.818, 19.654], [4.483, 2.511, 23.456], [9.737, 6.472, 23.841], [0.987, 9.233, 22.071], [2.737, 3.659, 23.894], [1.289, 2.824, 18.144], [6.234, 1.218, 23.827], [5.82, 1.67, 14.584], [2.737, 10.348, 22.351], [0.979, 1.263, 21.872], [6.239, 10.349, 22.354], [4.483, 1.258, 21.871], [7.917, 5.392, 18.156], [9.738, 10.353, 22.357], [9.739, 8.916, 23.889], [4.354, 5.336, 18.257], [4.488, 9.231, 22.065], [7.987, 1.262, 21.875], [4.489, 7.765, 23.461], [6.158, 4.169, 18.277], [8.086, 1.127, 19.728], [0.984, 2.511, 23.461], [3.148, 6.27, 13.18], [6.232, 3.659, 23.884], [0.929, 6.752, 19.71], [7.978, 6.637, 19.773], [2.806, 3.936, 18.859], [7.99, 7.765, 23.462], [2.768, 5.327, 20.308], [6.235, 5.099, 22.36], [2.736, 5.1, 22.367], [6.132, 9.072, 17.799], [7.39, 7.669, 17.078], [0.988, 7.767, 23.466], [9.735, 1.22, 23.832], [1.263, 8.029, 18.02], [5.541, 9.527, 16.005], [7.393, 2.633, 18.507], [9.737, 5.102, 22.368], [7.99, 6.511, 21.879], [2.741, 9.299, 18.7], [9.765, 0.007, 20.169], [6.215, 0.437, 20.273], [7.988, 3.985, 22.074], [7.991, 9.234, 22.069], [4.402, -0.026, 18.313], [2.737, 6.472, 23.838], [4.617, 2.856, 18.588], [2.733, 1.217, 23.822], [0.986, 3.986, 22.079], [6.24, 6.469, 23.832], [4.405, 1.268, 19.795], [2.731, 0.048, 20.279], [4.482, 3.982, 22.069], [7.985, 2.513, 23.461], [9.734, 3.662, 23.894], [4.51, 6.732, 19.762], [4.307, 7.998, 18.109], [0.983, 6.514, 21.884], [5.373, 10.157, 14.067], [7.794, 10.356, 18.132], [10.374, 5.369, 13.778], [9.872, 9.33, 17.773], [10.291, 3.399, 12.654], [9.892, 4.109, 18.226], [1.265, 5.389, 18.267], [2.287, 7.052, 11.068], [2.843, 6.63, 16.414], [9.581, 7.724, 19.379], [9.147, 6.882, 14.915], [8.074, 1.743, 15.888], [9.325, 8.716, 13.934], [9.548, 9.942, 15.634], [1.553, 6.982, 14.152], [4.631, 5.34, 12.038], [2.698, 2.516, 20.214], [5.473, 3.874, 14.072], [6.382, 4.346, 16.276]]}, "run_times": ["melt and quench of 2 cells with the learned potential PET-MAD, 64 runs (163 atoms): 2,218 to 5,334 s each on 4 vCPUs (AMD EPYC, Intel Xeon).", "r²SCAN relaxation in VASP, 128 runs (163 atoms): 1,166 to 4,806 s each on 16 vCPUs (AMD EPYC, Intel Xeon).", "HSE06 single point in VASP, 4 runs (163 atoms): 1,309 to 2,585 s each on 16 vCPUs (AMD EPYC, Intel Xeon)."]}